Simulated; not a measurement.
{"formula": "MnGeF6", "space_group": "Fm-3m", "property": "effective masses", "method": {"name": "r²SCAN+U without spin–orbit coupling or phonons, as the bare bands' conductivity masses, averaged over each edge's carriers at 300 K", "program": "The DFT code and BoltzTraP2 26.3.1", "known_error": "We have no test on magnets, whose masses depend strongly on the functional and the U."}, "notes": ["The distance to the next band is the least at one k-point, among the states within 0.1 eV of the edge.", "The masses are averaged over magnetic domains.", "The moments are held in their order, which a real crystal may have lost at 300 K. Another order, even of nearly the same energy, can halve or double a heavy mass.", "These masses can depend strongly on the U, and with the same U two codes differed by a quarter in one of our tests. Real carriers in such a crystal may hop as small polarons, which are left out.", "The remaining notes are on the crystal's structure and ground state.", "In our tests on five chlorides and bromides, the gap in r²SCAN with a U was up to 1.5 eV too narrow. We have tested no fluoride, whose gap may be several eV too narrow.", "r²SCAN+U can choose the wrong magnetic order, or give one to a crystal that really has none."], "caution": "The crystal's structure or ground state is in some doubt; see the notes after the results.", "values": {"electron_mass_mₑ": 0.56, "electron_density_of_states_mass_mₑ": 0.56, "effective_density_of_conduction_states_at_300_K_per_cm3": 1e+19, "distance_to_the_next_conduction_band_of_its_spin_eV": 1.47, "hole_mass_mₑ": 2.2, "hole_density_of_states_mass_mₑ": 3.9, "effective_density_of_valence_states_at_300_K_per_cm3": 1.9e+20, "distance_to_the_next_valence_band_of_its_spin_eV": 0.37}, "structure": {"cell": {"a": 7.803}, "sites": [["Mn", "4a", 0, 0, 0], ["Ge", "4b", 0.5, 0.5, 0.5], ["F", "24e", 0.2696, 0, 0]], "relaxed_in": "r²SCAN+U (U = 1.7 eV on Mn)", "starting_structure": "a calculated one, made by putting other elements into a structure from the Materials Project or the Crystallography Open Database and relaxing it with the learned potential PET-OMat"}, "ground_state": {"method": "r²SCAN+U", "program": "dft", "energy_above_hull_meV_per_atom": 17, "magnetic_order": "antiferromagnetic"}, "notes_on_the_results": {"notes": ["The magnetic cell is twice as large as the crystal's primitive cell. That folds the bands, so the next band can be the same one, brought from another wavevector.", "The remaining notes are on the crystal's structure and ground state.", "The crystal lies 17 meV per atom above another structure of this formula, one built by analogy with a form of MnSnF₆, in space group R-3."]}, "run_times": {"this_property": ["r²SCAN+U single point with band energies, 6 runs (16 atoms, 216 k-points, spin-polarised): from 12 s (bands at 1 k-point) to 26 s (bands at 320 k-points) on 16 vCPUs (AMD EPYC), summing to 1.9 min.", "BoltzTraP2, band interpolation and Boltzmann transport (16 atoms, 6 bands, 252 irreducible k-points): 3 s on 4 vCPUs (AMD EPYC).", "Together these used 31 vCPU-minutes."]}}